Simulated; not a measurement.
{"subject": "A step of wet etching: the Si–H bond of SiH₂(SiH₃)–H, attacked in water by peracetic acid, as an oxidant, with 3 further water molecules", "context": "The cluster is a free molecule that stands for one site of silicon, with no lattice to hold it. The etchant is met in mixtures of HF, H₂O₂ and acetic acid. Clusters and etchants are crossed systematically, so this needn't be a workable etch, and one step's rate isn't a film's etch rate.", "cluster_smiles": "[SiH3][SiH2:1][H:2]", "etchant_smiles": "[OH:3][O:4]C(C)=O", "numbered_atoms": "1 is the centre, 2 leaves it, and 3 or an atom like it attacks, and parts from 4. Protons on N, O, S and halogens are free to move, so the names are of the starting forms.", "total_charge": 0, "method": {"search": "A learned potential (OrbMol-v2), with a correction for the solvent that we fitted to DFT, searched at random for the complexes, intermediates and saddles, with protons passing directly or by way of the other molecules. It kept only paths on which the named etchant breaks the named bond, though a water may bind the centre too, and which leave the cluster's other bonds whole. So an attack by another of the molecules, on another bond or on a capping group may be faster. Most of that search ran on a quicker network that we taught to copy the potential, which then refined the lowest. A further search sought only a 1,2-shift, in which the oxidant's O binds one end of the bond, and the other end moves on to it as the oxidant splits. All structures are closed shells, so no path by way of radicals, or of the solid's own electrons and holes, was searched.", "structures_and_vibrations": "B3LYP-D4 in PySCF, in a C-PCM continuum of water with SMD's radii (but at least 2 Å for metals), then converged the lowest candidates, followed each saddle downhill to both its ends by relaxations in short steps, and gave the vibrations, by differences of its forces. Its basis is def2-SVP on H to F, and def2-TZVP on heavier atoms without the main groups' f functions, with diffuse functions on N, chalcogens and halogens. Every structure, vibration and energy here is from DFT or beyond. ", "energies": "Final energies are single points by PySCF, in the def2-TZVPD basis with density fitting, in SMD's continuum of water at 25 °C, with SMD18's radii for Br and I and at least 2 Å for each metal. Elements past Kr have def2's scalar-relativistic core potentials, and there is no other relativity, no spin–orbit coupling and no counterpoise correction. The second continuum is C-PCM, with 1.2 times the van der Waals radii (1.32 Å for H, and at least 2.4 Å for metals) and no surface tensions. The values in a vacuum are on the same structures. There most ions with two or more negative charges don't bind their last electrons, which only the basis holds in. CCSD(T) is a composite estimate of its basis limit in a vacuum, with ωB97M-V's solvation energy added: Hartree–Fock in quadruple zeta, MP2's correlation extrapolated from triple and quadruple zeta (both by PySCF), and Psi4's DLPNO-CCSD(T) less its local MP2 in triple zeta, with its normal cut-offs, but for a tight one on pairs and looser ones on triples. The bases are jun-cc-pV(n+d)Z for H, B to F and Al to Cl, cc-pwCVnZ for the d block, and aug-cc-pwCVnZ less its highest diffuse shell for the heavier p block, with core potentials from Cu on. The d block's outer cores and the heavier p block's d shells are correlated, and other cores are frozen. On 14 small reactions of ours, the local approximation was 0.014 eV (0.6% of their mean size) from canonical CCSD(T) on average, and at most 0.04 eV (3%), and bound every complex a little too weakly.", "charges_and_bond_orders": "Charges, Wiberg's bond orders (both in intrinsic atomic orbitals) and frontier levels are ωB97M-V's in SMD. Atoms are numbered by their lines in that point's own structure, and angles are in degrees.", "free_energies": "A free energy adds to each method's energy the zero-point and thermal terms of a rigid rotor and harmonic oscillator, with Grimme's free-rotor entropy for soft modes, at 1 mol/L. Each state is the lowest arrangement that was found for it, with no symmetry number or entropy of conformers, so values are for one bond. Changes of conformer and of hydrogen bonds, the moves of protons away from an intermediate's centre or within the reactants' and products' complexes, and a metal's uptake of water are all taken to be fast.", "barriers_and_rates": "The barrier is the largest rise in free energy along the path, from the separate reactants, their complex, or any intermediate that is reached before that rise's top. B3LYP-D4, with estimated thermal terms, judges which minima off the path are so reached. But where such a minimum seemed deep enough to raise the barrier, and its way in lay within about 30 kJ/mol of that top, ωB97M-V at 25 °C settles it for all methods. Every method's barrier is along the path that is lowest by ωB97M-V, which needn't be its own lowest. Rates are Eyring's, with no tunnelling or recrossing. The continuum is that of pure water at 25 °C at every temperature, which is a rough stand-in for a hot or concentrated bath, and its own entropy is counted in the energy. Bringing molecules together costs a gas's entropy here, so a barrier from the separate reactants probably grows too fast with temperature, by roughly 15 kJ/mol in 100 K, and these rates give no reliable activation energy."}, "known_errors": "These calculations missed their check against measurements, in every method. On 31 measured rates of molecules in water, ωB97M-V's barriers are 13 kJ/mol (17%) off on average, which is over a hundredfold in rate. It orders 49 of 53 clearly different pairs of molecules' rates rightly, but its differences are about as far off as the measured ones are large. Against 19 etch rates of Si, Ge and their compounds, each taken as one site's barrier, it's 27 kJ/mol (30%) off, and orders only 16 of 21 clear pairs rightly, so it doesn't predict selectivities. Its 22 activation energies are 30 kJ/mol (51%) too low on average. No molecule tested an oxidation, fluoride's attack on Si, or any bond of Si or Ge but Si–O, and nothing tested HfO₂, ZrO₂, a low-k film or any III–V compound but AlN. For Si–Si and Si–H bonds, ωB97M-V's barriers are 4 kJ/mol (5%) off on average against five etch rates of silicon, in baths with no oxidant. In our oxidations by peroxides, ωB97M-V is on average 14 kJ/mol (about 12% of the barrier) above CCSD(T) at 100 highest saddles whose O–O is over 1.7 Å, by up to 49, but on average level with it at 292 shorter ones. So a barrier with a long O–O is probably too high, and its choice between two mechanisms with unlike O–O lengths is unreliable. The products' complex is the lowest oxidised form that was found, which may lie further steps beyond the last saddle. In our own tests, three new searches in place of the one, with an earlier and less thorough way of following them up, moved 102 barriers by 4 kJ/mol (6%) on average, 13 of them by over 10, and by at most 26. Converging and vibrating the structures again in a triple-zeta basis on every atom moved 21 smaller cases' barriers by 1.2 kJ/mol (1.4%) on average, and by at most 4. The forces leave out the grid's response. Adding it, on a finer grid, moved 34 structures' free energies by 0.3 kJ/mol on average (0.4% of a typical barrier), and by at most 3.", "separate_reactants": {"about": "The zero of every level is the cluster alone at 1 mol/L, and the etchant together with its waters at 1 mol/L, each in the continuum.", "cluster": {"centre": "Si2", "centre's_charge": 0.39, "centre's_neighbours": [{"atoms": "Si2–H6", "group": "H, which leaves", "length_ang": 1.487, "bond_order": 0.96, "charge": -0.13}, {"atoms": "Si2–Si1", "group": "SiH₃", "length_ang": 2.348, "bond_order": 1.01, "charge": 0.39, "angle_from_the_leaving_atom": 110}, {"atoms": "Si2–H7", "group": "H", "length_ang": 1.487, "bond_order": 0.96, "charge": -0.13, "angle_from_the_leaving_atom": 109}, {"atoms": "Si2–H8", "group": "H", "length_ang": 1.487, "bond_order": 0.96, "charge": -0.13, "angle_from_the_leaving_atom": 109}], "highest_filled_eV": -10.248, "lowest_empty_eV": 1.155}, "etchant_with_its_waters": {"molecules": "C₂H₄O₃ + 3 H₂O", "highest_filled_eV": -11.032}}, "mechanism": "oxidation in one step", "lowest_path_found": [{"point": "the reactants' complex", "molecules": "C₂H₄O₃ + Si₂H₆ + 3 H₂O", "free_energy_at_25_C_kJ_per_mol": {"ωB97M-V": 24.6, "PBE0-D3(BJ)": 23.6, "r²SCAN-D4": 25.3, "LC-ωPBE-D3(BJ)": 23.4, "CCSD(T)": 27.3, "ωB97M-V in C-PCM": 34.3}, "energy_without_thermal_terms_by_ωB97M-V_kJ_per_mol": -24.4, "centre": "Si2", "centre's_charge": 0.39, "centre's_neighbours": [{"atoms": "Si2–H3", "group": "H, which leaves", "length_ang": 1.485, "bond_order": 0.96, "charge": -0.13}, {"atoms": "Si2–Si1", "group": "SiH₃", "length_ang": 2.347, "bond_order": 1.01, "charge": 0.38, "angle_from_the_leaving_atom": 111}, {"atoms": "Si2–H15", "group": "H", "length_ang": 1.486, "bond_order": 0.96, "charge": -0.13, "angle_from_the_leaving_atom": 109}, {"atoms": "Si2–H16", "group": "H", "length_ang": 1.488, "bond_order": 0.96, "charge": -0.13, "angle_from_the_leaving_atom": 108}]}, {"point": "saddle 1", "what": "Between the two ends of its descents, Si2–O4 forms, H3–O4 forms, Si2–H3 breaks, O4–O5 breaks and H17 moves from O9 to O8.", "unstable_mode_per_cm": "704i", "that_mode_mostly_changes": ["H3–O4"], "free_energy_at_25_C_kJ_per_mol": {"ωB97M-V": 141.8, "PBE0-D3(BJ)": 123.3, "r²SCAN-D4": 94.4, "LC-ωPBE-D3(BJ)": 159.8, "CCSD(T)": 139.6, "ωB97M-V in C-PCM": 152.7}, "energy_without_thermal_terms_by_ωB97M-V_kJ_per_mol": 94.2, "centre": "Si2", "centre's_charge": 0.61, "centre's_neighbours": [{"atoms": "Si2–H3", "group": "H, which leaves", "length_ang": 1.57, "bond_order": 0.65, "charge": -0.11}, {"atoms": "Si2–Si1", "group": "SiH₃", "length_ang": 2.354, "bond_order": 0.97, "charge": 0.33, "angle_from_the_leaving_atom": 123}, {"atoms": "Si2–O4", "group": "O(O)", "length_ang": 1.828, "bond_order": 0.44, "charge": -0.55, "hydrogen_bonds_accepted": 1, "angle_from_the_leaving_atom": 60}, {"atoms": "Si2–H15", "group": "H", "length_ang": 1.535, "bond_order": 0.81, "charge": -0.24, "angle_from_the_leaving_atom": 92}, {"atoms": "Si2–H16", "group": "H", "length_ang": 1.493, "bond_order": 0.91, "charge": -0.18, "angle_from_the_leaving_atom": 122}], "other_changing_bonds": [{"atoms": "H3–O4", "length_ang": 1.721, "bond_order": 0.2}, {"atoms": "O4–O5", "length_ang": 1.686, "bond_order": 0.66}, {"atoms": "O8–H17", "length_ang": 1.53, "bond_order": 0.17}, {"atoms": "O9–H17", "length_ang": 1.026, "bond_order": 0.65}]}, {"point": "the products' complex", "molecules": "C₂H₄O₂ + Si₂H₆O + 3 H₂O", "free_energy_at_25_C_kJ_per_mol": {"ωB97M-V": -391.8, "PBE0-D3(BJ)": -389.6, "r²SCAN-D4": -385.8, "LC-ωPBE-D3(BJ)": -393.6, "CCSD(T)": -398.4, "ωB97M-V in C-PCM": -387.1}, "energy_without_thermal_terms_by_ωB97M-V_kJ_per_mol": -454.2, "centre": "Si2", "centre's_charge": 0.87, "centre's_neighbours": [{"atoms": "Si2–H3", "group": "H(O), which leaves", "length_ang": 2.309, "bond_order": 0, "charge": 0.39}, {"atoms": "Si2–Si1", "group": "SiH₃", "length_ang": 2.353, "bond_order": 0.97, "charge": 0.33}, {"atoms": "Si2–O4", "group": "OH", "length_ang": 1.663, "bond_order": 0.75, "charge": -0.9, "hydrogen_bonds_accepted": 1}, {"atoms": "Si2–H15", "group": "H", "length_ang": 1.49, "bond_order": 0.9, "charge": -0.17}, {"atoms": "Si2–H16", "group": "H", "length_ang": 1.484, "bond_order": 0.93, "charge": -0.16}]}], "barrier": {"at_25_C_kJ_per_mol": {"ωB97M-V": 141.8, "PBE0-D3(BJ)": 123.3, "r²SCAN-D4": 94.4, "LC-ωPBE-D3(BJ)": 159.8, "CCSD(T)": 139.6, "ωB97M-V in C-PCM": 152.7}, "range_over_the_methods_kJ_per_mol": 65.4, "that_range_as_percent_of_ωB97M-V's_barrier": 46, "by_ωB97M-V_it_runs": "from the separate reactants to saddle 1", "its_parts_by_ωB97M-V_kJ_per_mol": {"energy_in_a_vacuum": 119.4, "the_continuum": -25.2, "zero_point_energy": -0.7, "thermal_enthalpy": -0.3, "minus_T_times_entropy": 48.7}, "the_same_rise_by_the_structures'_B3LYP-D4_kJ_per_mol": 127.6}, "rates": [{"celsius": 25, "barrier_by_ωB97M-V_kJ_per_mol": 141.8, "log10_of_the_rate_per_second_with_1_mol_per_L_of_etchant": {"ωB97M-V": -12.1, "PBE0-D3(BJ)": -8.8, "r²SCAN-D4": -3.7, "LC-ωPBE-D3(BJ)": -15.2, "CCSD(T)": -11.7, "ωB97M-V in C-PCM": -14.0}, "log10_of_the_dilute_rate_constant_from_the_separate_reactants_by_ωB97M-V_L_per_mol_s": -12.1}, {"celsius": 80, "barrier_by_ωB97M-V_kJ_per_mol": 151.3, "log10_of_the_rate_per_second_with_1_mol_per_L_of_etchant": {"ωB97M-V": -9.5, "PBE0-D3(BJ)": -6.8, "r²SCAN-D4": -2.5, "LC-ωPBE-D3(BJ)": -12.2, "CCSD(T)": -9.2, "ωB97M-V in C-PCM": -11.1}}], "another_path": {"mechanism": "oxidation in several steps", "points": ["the reactants' complex", {"point": "saddle 2", "what": "Between the two ends of its descents, Si2–O4 forms.", "unstable_mode_per_cm": "85i", "that_mode_mostly_changes": ["Si2–O4"], "free_energy_at_25_C_kJ_per_mol": {"ωB97M-V": 120.9, "PBE0-D3(BJ)": 119.0, "r²SCAN-D4": 117.6, "LC-ωPBE-D3(BJ)": 122.3, "CCSD(T)": 132.9, "ωB97M-V in C-PCM": 142.1}, "energy_without_thermal_terms_by_ωB97M-V_kJ_per_mol": 78.5, "centre": "Si2", "centre's_charge": 0.47, "centre's_neighbours": [{"atoms": "Si2–H3", "group": "H, which leaves", "length_ang": 1.483, "bond_order": 0.94, "charge": -0.14}, {"atoms": "Si2–Si1", "group": "SiH₃", "length_ang": 2.374, "bond_order": 0.95, "charge": 0.32, "angle_from_the_leaving_atom": 104}, {"atoms": "Si2–O4", "group": "O(O)", "length_ang": 2.545, "bond_order": 0.11, "charge": -0.66, "hydrogen_bonds_accepted": 0, "angle_from_the_leaving_atom": 74}, {"atoms": "Si2–H15", "group": "H", "length_ang": 1.485, "bond_order": 0.94, "charge": -0.16, "angle_from_the_leaving_atom": 115}, {"atoms": "Si2–H16", "group": "H", "length_ang": 1.481, "bond_order": 0.95, "charge": -0.15, "angle_from_the_leaving_atom": 116}], "other_imaginary_modes_counted_as_real_per_cm": ["19i"]}, {"point": "intermediate 1", "what": "an adduct", "molecules": "Si₂C₂H₉O₃⁻ + H₃O⁺ + 2 H₂O", "free_energy_at_25_C_kJ_per_mol": {"ωB97M-V": 101.6, "PBE0-D3(BJ)": 99.0, "r²SCAN-D4": 94.7, "LC-ωPBE-D3(BJ)": 104.2, "CCSD(T)": 114.4, "ωB97M-V in C-PCM": 117.0}, "energy_without_thermal_terms_by_ωB97M-V_kJ_per_mol": 53.1, "centre": "Si2", "centre's_charge": 0.53, "centre's_neighbours": [{"atoms": "Si2–H3", "group": "H, which leaves", "length_ang": 1.499, "bond_order": 0.89, "charge": -0.17}, {"atoms": "Si2–Si1", "group": "SiH₃", "length_ang": 2.352, "bond_order": 0.97, "charge": 0.33, "angle_from_the_leaving_atom": 122}, {"atoms": "Si2–O4", "group": "O(O)", "length_ang": 1.983, "bond_order": 0.31, "charge": -0.58, "hydrogen_bonds_accepted": 0, "angle_from_the_leaving_atom": 78}, {"atoms": "Si2–H15", "group": "H", "length_ang": 1.554, "bond_order": 0.79, "charge": -0.27, "angle_from_the_leaving_atom": 95}, {"atoms": "Si2–H16", "group": "H", "length_ang": 1.502, "bond_order": 0.89, "charge": -0.2, "angle_from_the_leaving_atom": 121}]}, {"point": "saddle 3", "what": "Between the two ends of its descents, H3–O4 forms, Si2–H3 breaks, O4–O5 breaks and H17 moves from O11 to O8.", "unstable_mode_per_cm": "588i", "that_mode_mostly_changes": ["H3–O4", "O4–O5"], "free_energy_at_25_C_kJ_per_mol": {"ωB97M-V": 143.2, "PBE0-D3(BJ)": 126.7, "r²SCAN-D4": 100.8, "LC-ωPBE-D3(BJ)": 161.3, "CCSD(T)": 145.8, "ωB97M-V in C-PCM": 153.9}, "energy_without_thermal_terms_by_ωB97M-V_kJ_per_mol": 103.9, "centre": "Si2", "centre's_charge": 0.67, "centre's_neighbours": [{"atoms": "Si2–H3", "group": "H, which leaves", "length_ang": 1.559, "bond_order": 0.67, "charge": -0.15}, {"atoms": "Si2–Si1", "group": "SiH₃", "length_ang": 2.42, "bond_order": 0.86, "charge": 0.27, "angle_from_the_leaving_atom": 91}, {"atoms": "Si2–O4", "group": "O(O)", "length_ang": 1.815, "bond_order": 0.45, "charge": -0.56, "hydrogen_bonds_accepted": 0, "angle_from_the_leaving_atom": 64}, {"atoms": "Si2–H15", "group": "H", "length_ang": 1.495, "bond_order": 0.9, "charge": -0.19, "angle_from_the_leaving_atom": 122}, {"atoms": "Si2–H16", "group": "H", "length_ang": 1.496, "bond_order": 0.89, "charge": -0.2, "angle_from_the_leaving_atom": 124}], "other_changing_bonds": [{"atoms": "H3–O4", "length_ang": 1.791, "bond_order": 0.17}, {"atoms": "O4–O5", "length_ang": 1.654, "bond_order": 0.7}, {"atoms": "O8–H17", "length_ang": 1.53, "bond_order": 0.19}, {"atoms": "O11–H17", "length_ang": 1.031, "bond_order": 0.64}], "other_imaginary_modes_counted_as_real_per_cm": ["49i"]}, "the products' complex"], "barrier_at_25_C_kJ_per_mol": {"ωB97M-V": 143.2, "PBE0-D3(BJ)": 126.7, "r²SCAN-D4": 117.6, "LC-ωPBE-D3(BJ)": 161.3, "CCSD(T)": 145.8, "ωB97M-V in C-PCM": 153.9}}, "rival_saddles": [{"between_the_same_states_as": "saddle 1", "point": "saddle 4", "what": "Between the two ends of its descents, Si2–O4 forms, H3–O4 forms, Si2–H3 breaks, O4–O5 breaks and H23 moves from O4 to O10.", "unstable_mode_per_cm": "779i", "that_mode_mostly_changes": ["H3–O4", "Si2–H3"], "free_energy_at_25_C_kJ_per_mol": {"ωB97M-V": 151.6, "PBE0-D3(BJ)": 119.8, "r²SCAN-D4": 83.3, "LC-ωPBE-D3(BJ)": 172.8, "CCSD(T)": 129.7, "ωB97M-V in C-PCM": 156.6}, "energy_without_thermal_terms_by_ωB97M-V_kJ_per_mol": 111.6, "centre": "Si2", "centre's_charge": 0.46, "centre's_neighbours": [{"atoms": "Si2–H3", "group": "H, which leaves", "length_ang": 1.597, "bond_order": 0.6, "charge": 0.01}, {"atoms": "Si2–Si1", "group": "SiH₃", "length_ang": 2.349, "bond_order": 0.99, "charge": 0.42, "angle_from_the_leaving_atom": 106}, {"atoms": "Si2–O4", "group": "OH(O)", "length_ang": 2.842, "bond_order": 0.13, "charge": -0.44, "hydrogen_bonds_accepted": 0, "angle_from_the_leaving_atom": 13}, {"atoms": "Si2–H15", "group": "H", "length_ang": 1.482, "bond_order": 0.96, "charge": -0.11, "angle_from_the_leaving_atom": 107}, {"atoms": "Si2–H16", "group": "H", "length_ang": 1.484, "bond_order": 0.96, "charge": -0.11, "angle_from_the_leaving_atom": 104}], "other_changing_bonds": [{"atoms": "H3–O4", "length_ang": 1.339, "bond_order": 0.32}, {"atoms": "O4–O5", "length_ang": 1.786, "bond_order": 0.56}, {"atoms": "O4–H23", "length_ang": 1.022, "bond_order": 0.67}]}], "net_reaction": {"about": "That bond's reaction with the neutral reagent, between separate molecules in the continuum with no explicit water, each at 1 mol/L but for water, which is pure. The path's own products may differ from these, as by taking up water. Against eight measured equilibria, ωB97M-V's net reactions are 28 kJ/mol (109%) too favourable for the four in which HF replaces a borate's OH, and 6 (47%) off on average for the rest.", "smiles": "CC(=O)OO + [SiH3][SiH3] >> CC(=O)O + O[SiH2][SiH3]", "free_energy_at_25_C_kJ_per_mol": {"ωB97M-V": -409.5, "PBE0-D3(BJ)": -400.2, "r²SCAN-D4": -394.8, "LC-ωPBE-D3(BJ)": -411.0, "CCSD(T)": -418.4, "ωB97M-V in C-PCM": -405.1}, "energy_without_thermal_terms_by_ωB97M-V_kJ_per_mol": -417.9}, "starts_in_the_search": 10890, "doubts": ["Some of these results are doubtful; see the notes after them."], "series": ["Si–H, with H or SiH₃ on the centre, in which what changes is the number of SiH₃ groups on the centre", "Si(SiH₃)–H, with H or OH on the centre, in which what changes is the number of OH groups on the centre", "Si(SiH₃)–H, with H or F on the centre, in which what changes is the number of F groups on the centre", "SiH₂(SiH₃)–H with each etchant"], "structures_ang": {"the separate cluster": ["Si 0.959 0.636 -0.232", "Si -0.959 -0.636 0.233", "H 0.786 1.385 -1.506", "H 1.211 1.614 0.860", "H 2.148 -0.247 -0.360", "H -1.225 -1.594 -0.873", "H -0.777 -1.407 1.492", "H -2.143 0.249 0.387"], "the reactants' complex": ["Si 0.289 -1.775 -1.318", "Si 2.264 -1.798 -0.049", "H 2.871 -0.445 0.029", "O -1.621 2.020 0.984", "O -1.874 0.762 1.615", "C -0.748 0.132 2.013", "C -1.078 -1.145 2.723", "O 0.370 0.563 1.815", "O 1.445 2.201 -0.192", "O -2.262 1.525 -1.498", "O 0.172 1.958 -2.591", "H -0.199 -3.168 -1.507", "H 0.549 -1.185 -2.658", "H -0.784 -0.990 -0.658", "H 2.003 -2.293 1.327", "H 3.246 -2.711 -0.694", "H 0.690 2.012 -1.747", "H -0.572 -1.970 2.198", "H -0.668 -1.089 3.743", "H -2.158 -1.330 2.763", "H 2.334 1.816 -0.205", "H 0.968 1.690 0.499", "H -1.886 1.817 0.023", "H -2.486 0.586 -1.586", "H -1.394 1.631 -1.971", "H 0.527 1.186 -3.058"], "saddle 1": ["Si -0.328 -0.388 -2.559", "Si -1.102 -1.839 -0.874", "H -0.225 -2.270 0.354", "O -0.936 -0.717 0.559", "O -1.779 0.744 0.577", "C -1.034 1.790 0.390", "C -1.824 3.062 0.203", "O 0.205 1.797 0.332", "O 1.948 0.295 1.435", "O 2.915 -1.394 -0.263", "O 0.291 -0.882 2.990", "H -0.697 -0.905 -3.909", "H -0.836 1.009 -2.470", "H 1.163 -0.303 -2.532", "H -0.797 -3.152 -1.607", "H -2.592 -1.949 -0.849", "H 1.240 0.848 0.940", "H -1.334 3.879 0.751", "H -1.803 3.306 -0.872", "H -2.867 2.952 0.523", "H 1.411 -0.230 2.133", "H 2.341 -0.372 0.768", "H 3.882 -1.344 -0.335", "H 2.585 -1.186 -1.154", "H 0.490 -1.794 3.256", "H -0.317 -0.958 2.214"], "the products' complex": ["Si 1.757 -1.901 -1.089", "Si 1.953 0.083 -2.340", "H 1.259 1.513 -0.665", "O 1.149 1.361 -1.644", "O -0.400 -0.505 1.620", "C -1.337 -1.168 1.173", "C -1.727 -2.506 1.733", "O -2.075 -0.784 0.154", "O -1.580 1.441 -1.044", "O -1.066 3.438 0.820", "O 1.069 1.687 0.998", "H 2.307 -1.722 0.280", "H 2.531 -2.977 -1.767", "H 0.342 -2.339 -0.981", "H 3.396 0.408 -2.514", "H 1.353 -0.087 -3.687", "H -0.670 1.392 -1.413", "H -1.463 -3.281 0.995", "H -1.196 -2.701 2.672", "H -2.815 -2.552 1.886", "H -1.802 0.118 -0.254", "H -1.528 2.183 -0.395", "H -1.604 3.397 1.625", "H -0.243 2.944 1.037", "H 0.538 0.885 1.231", "H 1.852 1.670 1.569"], "saddle 2": ["Si 0.804 -4.377 0.192", "Si -0.052 -2.294 0.946", "H -0.595 -2.584 2.295", "O -0.983 -0.096 1.830", "O -0.754 0.841 0.755", "C -1.794 1.155 0.015", "C -3.143 0.618 0.357", "O -1.589 1.914 -0.951", "O 1.730 4.122 0.228", "O 2.154 0.256 -1.332", "O 0.833 2.466 -1.542", "H 1.413 -4.274 -1.167", "H 1.868 -4.917 1.090", "H -0.248 -5.433 0.104", "H 1.145 -1.416 0.938", "H -1.055 -1.930 -0.082", "H -0.146 2.260 -1.286", "H -3.885 1.029 -0.338", "H -3.129 -0.480 0.295", "H -3.396 0.878 1.395", "H 1.788 3.709 1.106", "H 2.631 4.430 0.038", "H 1.888 -0.214 -0.522", "H 1.954 -0.362 -2.054", "H 1.353 1.590 -1.469", "H 1.207 3.109 -0.843"], "intermediate 1": ["Si -0.883 -1.479 -2.413", "Si -0.047 -2.735 -0.609", "H -0.875 -3.773 0.086", "O -1.002 -1.648 0.748", "O -0.534 -0.280 0.706", "C -1.481 0.645 0.763", "C -2.906 0.240 0.928", "O -1.101 1.819 0.685", "O 2.672 2.774 2.365", "O 2.456 0.179 -0.844", "O 1.394 2.283 0.181", "H -1.681 -0.263 -2.091", "H 0.246 -1.033 -3.283", "H -1.749 -2.339 -3.274", "H 0.652 -3.735 -1.571", "H 1.238 -2.235 -0.015", "H 0.414 2.090 0.393", "H -3.208 -0.398 0.084", "H -3.018 -0.359 1.843", "H -3.534 1.137 0.975", "H 2.385 3.606 2.778", "H 2.523 2.094 3.042", "H 2.039 -0.632 -0.496", "H 2.320 0.134 -1.805", "H 1.800 1.437 -0.236", "H 1.881 2.470 1.060"], "saddle 3": ["Si 0.063 -5.011 0.430", "Si -0.116 -2.599 0.498", "H -0.584 -2.652 1.983", "O -0.504 -1.007 1.278", "O -0.298 0.356 0.364", "C -1.409 0.944 0.005", "C -2.728 0.380 0.433", "O -1.331 1.974 -0.689", "O 1.460 5.041 -0.088", "O 2.301 0.894 -0.633", "O 0.929 2.908 -1.447", "H 0.532 -5.555 -0.887", "H 1.016 -5.565 1.446", "H -1.235 -5.708 0.702", "H 1.295 -2.281 0.117", "H -1.040 -2.443 -0.668", "H 0.012 2.555 -1.136", "H -3.538 1.010 0.048", "H -2.830 -0.647 0.055", "H -2.771 0.328 1.530", "H 1.774 4.842 0.809", "H 2.170 5.566 -0.491", "H 1.500 0.490 -0.239", "H 2.589 0.275 -1.323", "H 1.585 2.164 -1.195", "H 1.157 3.739 -0.900"], "saddle 4": ["Si 2.346 1.316 -2.644", "Si 2.233 1.609 -0.316", "H 1.359 0.393 0.239", "O 0.645 -0.183 1.215", "O -0.331 -1.121 2.380", "C -0.975 -2.093 1.804", "C -1.723 -2.968 2.792", "O -1.000 -2.325 0.593", "O -0.399 -0.947 -1.711", "O -1.216 1.658 1.146", "O -1.572 1.503 -1.527", "H 1.026 1.613 -3.250", "H 2.751 -0.077 -2.950", "H 3.363 2.257 -3.183", "H 1.555 2.856 0.111", "H 3.539 1.469 0.375", "H -1.035 2.128 -2.038", "H -1.686 -2.574 3.814", "H -2.767 -3.057 2.457", "H -1.266 -3.970 2.766", "H -0.556 -1.397 -0.846", "H -0.813 -1.523 -2.371", "H -0.057 0.559 1.231", "H -1.380 1.713 0.166", "H -0.903 2.538 1.406", "H -1.137 0.621 -1.660"]}, "notes_on_the_results": {"doubts": ["By r²SCAN-D4 and CCSD(T), saddle 4 is lower than saddle 1, so their own lowest path would cross that one."]}, "run_times": ["search by a learned potential (OrbMol-v2) plus a model of solvation, 2 runs (26 atoms): 328 to 835 s each on 32 vCPUs (AMD EPYC).", "convergence of saddles, with the descents to their ends, by B3LYP-D4 in C-PCM water, in PySCF, 4 runs (26 atoms): 444 to 1,130 s each on 8 vCPUs (AMD EPYC, Intel Xeon).", "relaxation of the lowest candidates by B3LYP-D4 in C-PCM water, in PySCF, 3 runs (26 atoms): 285 to 462 s each on 8 vCPUs (AMD EPYC, Intel Xeon).", "vibrations by B3LYP-D4 in C-PCM water, in PySCF, 8 runs (18 to 26 atoms): 214 to 662 s each on 16 vCPUs (AMD EPYC, Intel Xeon).", "def2-TZVPD single points in PySCF, in four functionals in SMD water, and in ωB97M-V also in C-PCM and a vacuum, 12 runs (8 to 26 atoms): 44 to 1,737 s each on 4 vCPUs (AMD EPYC, Intel Xeon).", "search by a learned potential (OrbMol-v2) plus a model of solvation, 4 runs (8 to 9 atoms): 21 to 279 s each on 4 vCPUs (AMD EPYC).", "relaxation of the lowest candidates by B3LYP-D4 in C-PCM water, in PySCF, 5 runs (8 to 18 atoms): 16 to 246 s each on 4 vCPUs (AMD EPYC).", "vibrations by B3LYP-D4 in C-PCM water, in PySCF, 4 runs (8 to 9 atoms): 44 to 72 s each on 4 vCPUs (AMD EPYC).", "search by a learned potential (OrbMol-v2) plus a model of solvation, 2 runs (18 atoms): 284 to 634 s each on 16 vCPUs (AMD EPYC)."]}